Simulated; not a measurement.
{"formula": "GaGeF5", "space_group": "Immm", "property": "Seebeck coefficient against doping and temperature", "of": {"carriers": "holes"}, "method": {"name": "Boltzmann equation at a constant relaxation time, on r²SCAN's bands with spin–orbit coupling", "program": "The DFT code and BoltzTraP2 26.3.1", "known_error": "In our only tests with gaps over 1 eV in r²SCAN, on three oxides and TiCoSb, whose gaps reach 2.2 eV, it fell short of all 14 measured coefficients, typically by a third."}, "notes": ["BoltzTraP2 interpolated the bands from 271 k-points that symmetry leaves distinct, and misses further points near the edges by about 1 meV.", "Each mass is that of one parabolic band with as many holes and the same conductivity or Seebeck coefficient.", "The values without an axis are for grains of all orientations side by side.", "While one sign of carrier conducts, the coefficient depends on how the relaxation time changes with energy, and not on its length. The second set of values has scattering in proportion to the density of states, which in doped crystals missed measurements by more, nearly always falling short, and sometimes had the wrong sign.", "Doping only moves the Fermi level in the static crystal's bands, which is crude at 10²¹ per cm³. Phonon drag and polarons are left out, and whether the crystal can be so doped or so heated isn't calculated.", "The remaining notes are on the crystal's structure and ground state.", "The gap of a halide in r²SCAN is typically 25 to 35% too narrow, by our tests."], "caution": "Some of these results are doubtful; see the notes after them.", "values": {"net_doping_per_cm3": [1e+18, 1e+19, 1e+20, 1e+21], "seebeck_coefficient_microvolt_per_K": {"300 K": [663, 465, 272, 105], "600 K": [748, 550, 352, 163], "900 K": [786, 588, 390, 194]}, "seebeck_coefficient_with_scattering_by_density_of_states_microvolt_per_K": {"300 K": [594, 397, 208, 73], "600 K": [708, 510, 316, 148], "900 K": [774, 576, 379, 198]}, "seebeck_coefficient_by_axis_microvolt_per_K": {"a": {"300 K": [671, 473, 280, 116], "600 K": [761, 563, 366, 176], "900 K": [799, 600, 402, 206]}, "b": {"300 K": [620, 422, 227, 66], "600 K": [708, 510, 313, 134], "900 K": [765, 567, 370, 185]}, "c": {"300 K": [657, 459, 264, 86], "600 K": [720, 521, 323, 125], "900 K": [750, 551, 353, 153]}}, "conductivity_over_relaxation_time_1e18_per_ohm_m_s": {"300 K": [0.015, 0.15, 1.5, 13], "600 K": [0.013, 0.13, 1.3, 12], "900 K": [0.011, 0.11, 1.1, 11]}, "conductivity_over_relaxation_time_by_axis_1e18_per_ohm_m_s": {"a": {"300 K": [0.029, 0.29, 2.9, 27], "600 K": [0.027, 0.27, 2.6, 25], "900 K": [0.025, 0.25, 2.5, 24]}, "b": {"300 K": [0.0033, 0.032, 0.3, 1.7], "600 K": [0.0019, 0.019, 0.18, 1.4], "900 K": [0.0014, 0.014, 0.14, 1.2]}, "c": {"300 K": [0.014, 0.14, 1.3, 11], "600 K": [0.0099, 0.098, 0.97, 8.0], "900 K": [0.0075, 0.075, 0.74, 6.3]}}, "fermi_level_below_the_valence_band_top_eV": {"300 K": [-0.13, -0.07, -0.01, 0.08], "600 K": [-0.33, -0.21, -0.09, 0.05], "900 K": [-0.54, -0.36, -0.18, 0.02]}, "conductivity_mass_in_electron_masses": {"300 K": [1.8, 1.8, 1.9, 2.2], "600 K": [2.2, 2.2, 2.2, 2.4], "900 K": [2.5, 2.5, 2.5, 2.6]}, "seebeck_mass_in_electron_masses": {"300 K": [3.7, 3.7, 3.8, 3.8], "600 K": [3.6, 3.6, 3.6, 3.4], "900 K": [3.2, 3.2, 3.2, 3.1]}, "highest_power_factor_over_relaxation_time_1e10_W_per_m_K2_s": {"300 K": 16, "600 K": 31, "900 K": 40}, "doping_at_that_power_factor_per_cm3": {"300 K": 5e+20, "600 K": 9e+20, "900 K": 1e+21}, "seebeck_coefficient_at_that_power_factor_microvolt_per_K": {"300 K": 150, "600 K": 172, "900 K": 194}, "gap_of_these_bands_eV": 3.63}, "structure": {"cell": {"a": 3.815, "b": 6.523, "c": 7.962}, "sites": [["Ga", "2a", 0, 0, 0], ["Ge", "2c", 0.5, 0.5, 0], ["F", "2b", 0, 0.5, 0.5], ["F", "4g", 0, 0.2915, 0], ["F", "4i", 0, 0, 0.2342]], "relaxed_in": "r²SCAN", "starting_structure": "a calculated one from the Alexandria database"}, "ground_state": {"method": "r²SCAN", "program": "dft", "energy_above_hull_meV_per_atom": 119, "magnetic_order": "none"}, "notes_on_the_results": {"notes": ["The bands have a gap of 3.63 eV, against a gap of 3.63 eV without spin–orbit coupling.", "Within 0.3 eV of their top, the valence bands have maxima at the zone-boundary point k = (0.5, 0.5, 0) (2 valleys). Here k is in the reciprocal axes of the conventional cell. Valleys with a barrier of under 15 meV between them count as one.", "The highest power factor is sought among the dopings of 10¹⁷ to 10²¹ per cm³ that give the coefficient the carriers' own sign, and leave the Fermi level within 0.5 eV of the gap. At 900 K it is still rising at one of those limits."]}, "run_times": {"this_property": ["r²SCAN+SOC single point with band energies, 3 runs (7 atoms, 96 k-points): from 5 s (bands at 39 k-points) to 14 s (bands at 201 k-points) on 16 vCPUs (Intel Xeon), summing to 29 s.", "BoltzTraP2, band interpolation and Boltzmann transport (7 atoms, 2 bands, 271 irreducible k-points): 4 s on 4 vCPUs (AMD EPYC).", "BoltzTraP2, band interpolation and search for valleys (7 atoms, 2 bands, 271 irreducible k-points): 3 s on 4 vCPUs (AMD EPYC).", "Together these used 8.2 vCPU-minutes."]}}